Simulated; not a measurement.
{"formula": "MnGa2TeSe3", "space_group": "P1", "property": "magnetic ground state among collinear orders", "method": {"name": "r²SCAN+rVV10", "program": "dft", "known_error": "On insulators without a U in our tests, it told rightly whether a magnet has a net moment or is an antiferromagnet in 124 of 135, missed measured ordered moments by 0.4 μB on average, and gave an order to 9 of 22 that really have none. Its competing phases and elements may have used one too. Put on one zero, their energies agreed within 0.13 meV per atom in nine of ten, but about one magnetic run in fifty ended in another state."}, "notes": ["The moments are spins alone, and a site's is that within a sphere whose radius is about 0.4 of its atom's shortest bond.", "The values with spin–orbit coupling rest on a further run, with no atom moved and the spins started along c. All the others leave it out.", "Without a U, the gap in r²SCAN+rVV10 of a compound with moments on an open d shell can be several times too narrow."], "caution": "Some of these results are doubtful; see the notes after them.", "structure": {"cell": {"a": 5.723, "b": 5.824, "c": 6.787, "alpha": 113.96, "beta": 114.34, "gamma": 90.85}, "sites": [["Mn", "1a", 0, 0, 0], ["Ga", "1a", 0.5281, 0.4875, 0.012], ["Ga", "1a", 0.7842, 0.2587, 0.5209], ["Te", "1a", 0.3974, 0.8602, 0.2925], ["Se", "1a", 0.156, 0.1219, 0.7491], ["Se", "1a", 0.626, 0.6048, 0.7459], ["Se", "1a", 0.9085, 0.3944, 0.2776]], "relaxed_in": "r²SCAN+rVV10", "starting_structure": "a calculated one from the Open Quantum Materials Database"}, "values": {"magnetic_order": "antiferromagnetic", "kind_of_order_is_decided_in_this_method": true, "net_moment_μB_per_formula_unit": 0.0, "site_moments_μB": {"Mn": [4.27, -4.27]}, "with_spin_orbit": {"sizes_of_spin_moments_μB": {"Mn": 4.27}}, "without_it_on_the_same_k_points": {"sizes_of_spin_moments_μB": {"Mn": 4.27}}, "list_of_orders": [{"order": "the ground state's order (spins opposed in all of the Mn–Mn pairs at 5.72 Å, none at 5.82 Å and none at 6.79 Å)", "energy_meV_per_magnetic_atom": -9.6}, {"order": "spins opposed in none of the Mn–Mn pairs at 5.72 Å, all at 5.82 Å and none at 6.79 Å", "energy_meV_per_magnetic_atom": -9.5}, {"order": "spins opposed in none of the Mn–Mn pairs at 5.72 Å, all at 5.82 Å and all at 6.79 Å", "energy_meV_per_magnetic_atom": -9.2}, {"order": "spins opposed in all of the Mn–Mn pairs at 5.72 Å, none at 5.82 Å and all at 6.79 Å", "energy_meV_per_magnetic_atom": -9.2}, {"order": "parallel spins", "energy_meV_per_magnetic_atom": 0}]}, "ground_state": {"method": "r²SCAN+rVV10", "program": "dft", "energy_above_hull_meV_per_atom": 15}, "notes_on_the_results": {"notes": ["By their coarse meshes of k-points, the list's energies can be several meV off.", "Spins are opposed in all of the Mn–Mn pairs at 5.72 Å and in none at 5.82 Å. The spins form alternating (100) layers, 5.1 Å apart.", "This is the lowest state found from eight collinear starts. The list's distances and energies, per Mn, are from rougher runs with fewer k-points, on the structure relaxed from parallel spins. With the full k-points, and relaxed only where that promised a gain, this state lies 9.4 meV per Mn below parallel spins. Relaxing this order promised next to no gain, so its structure is the one to which the parallel start relaxed. The list leaves out further states, from −4.6 up."]}}